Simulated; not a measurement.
{"material": "amorphous Y₀.₇Ti₀.₃O₁.₆₅ on GaN", "family": "amorphous insulators on GaN and silicon carbide", "design": {"channel": "GaN", "host": "Y", "guest": "Ti", "share": 0.3, "nitrogen": 0}, "what": "one periodic stack of amorphous Y₀.₇Ti₀.₃O₁.₆₅ and GaN(0001), with two interfaces", "formula": "Ga120Ti12Y28H18N120O75", "method": "Quenched from the melt with the learned potential PET-MAD, and partly relaxed in r²SCAN with the channel's inner planes held. The barriers use this stack's line-up, HSE06 edges for the channel, and dielectric-dependent PBE0 edges for the vibrating glass. The channel is two mirrored halves, whose backs are capped with hydrogen and face each other across a gap.", "check_against_measurements": {"summary": "Barriers for holes were compared with 18 photoemission values from three groups, mostly of simple oxides on GaN. A change of insulator within one group's values was 0.63 eV off, against 1.03 eV for predicting no change, but among the metal oxides alone it was hardly better than predicting no change. Barriers for electrons failed the same check (1.6 eV off, no better than no change), and oxynitrides, the interface's own dipole and the other properties are unchecked.", "properties": {"barrier for holes": {"bar": "missed, with an error in a change of 0.63 eV, where 0.5 was allowed and predicting no change gives 1.03", "least_change_taken_as_resolved": "0.65 eV"}}, "failed": {"barrier for electrons": "an error in a change of 1.63 eV, against a bar of 0.50 and 1.60 for predicting no change"}}, "known_limit": "Against 12 measured cases on GaN and SiC, ten of this method's conduction edges were within about 0.8 eV, as often high as low. MgO's was about 3 eV too low, and that of an oxide of Al and Ti 1.5 eV too high. So a change in the barrier for electrons between insulators was no better than predicting none.", "caveats": ["By our own rule, a cell is partly crystallised if its cations' strongest Bragg peak is over half a perfect crystal's. Glassy ones have 0.15 to 0.4 of it, and some lie between.", "The hybrid's gaps of these glasses can miss those of real films by about 2 eV either way. Silica's is 9.9 eV against a measured 8.9 (Afanas'ev and Stesmans, 2000), and MgO's barriers on GaN are 2.3 eV for holes and 0.1 for electrons, against a measured 1.2 and 2.8 (Supardan and colleagues, 2019)."], "quench_ps": 13.8, "partly_crystallised": false, "strongest_bragg_peak_of_the_cations": 0.243, "barriers_ev": {"electrons": 1.177, "holes": 1.199}, "r2scan_gap_at_one_k_point_ev": 2.02, "largest_force_left_ev_angstrom": 0.106, "structure_from_learned_potential": {"lattice_angstrom": [[9.567, 5.524, 0.0], [-9.567, 5.524, 0.0], [0.0, 0.0, 45.813]], "sites_fractional": [["Ga", 0.0046, 0.5083, 0.6119], ["Ga", 0.1745, 0.8337, 0.6135], ["Ga", 0.0061, 0.004, 0.6132], ["Ga", 0.1766, 0.334, 0.6131], ["Ga", 0.3385, 0.6676, 0.6135], ["Ga", 0.3367, 0.1647, 0.6139], ["Ga", 0.5042, 0.5021, 0.6126], ["Ga", 0.6664, 0.8376, 0.6134], ["Ga", 0.5044, 0.0048, 0.6145], ["Ga", 0.6735, 0.3449, 0.6127], ["Ga", 0.8325, 0.6772, 0.6131], ["Ga", 0.8382, 0.1733, 0.6041], ["N", 0.1735, 0.6694, 0.5981], ["N", 0.3391, 0.0019, 0.5987], ["N", 0.1713, 0.1671, 0.5984], ["N", 0.3376, 0.5022, 0.5982], ["N", 0.502, 0.8386, 0.5989], ["N", 0.502, 0.333, 0.5988], ["N", 0.666, 0.6728, 0.5979], ["N", 0.8372, 0.0037, 0.5988], ["N", 0.67, 0.1729, 0.5987], ["N", 0.8383, 0.5098, 0.5981], ["N", 0.0068, 0.838, 0.5993], ["N", 0.0079, 0.3391, 0.599], ["Ga", 0.1686, 0.6681, 0.556], ["Ga", 0.3338, 0.0002, 0.5564], ["Ga", 0.1677, 0.1667, 0.5561], ["Ga", 0.3344, 0.5009, 0.556], ["Ga", 0.4998, 0.8338, 0.5565], ["Ga", 0.4994, 0.333, 0.5563], ["Ga", 0.6663, 0.667, 0.5559], ["Ga", 0.8337, 0.9979, 0.5552], ["Ga", 0.6641, 0.1669, 0.5553], ["Ga", 0.8338, 0.5017, 0.5559], ["Ga", 0.0013, 0.8334, 0.5565], ["Ga", 0.0037, 0.3366, 0.5552], ["N", 0.0, 0.5, 0.5418], ["N", 0.1667, 0.8333, 0.5418], ["N", 0.0, 0.0, 0.5418], ["N", 0.1667, 0.3333, 0.5418], ["N", 0.3333, 0.6667, 0.5418], ["N", 0.3333, 0.1667, 0.5418], ["N", 0.5, 0.5, 0.5418], ["N", 0.6667, 0.8333, 0.5418], ["N", 0.5, 0.0, 0.5418], ["N", 0.6667, 0.3333, 0.5418], ["N", 0.8333, 0.6667, 0.5418], ["N", 0.8333, 0.1667, 0.5418], ["Ga", 0.0, 0.5, 0.4991], ["Ga", 0.1667, 0.8333, 0.4991], ["Ga", 0.0, 0.0, 0.4991], ["Ga", 0.1667, 0.3333, 0.4991], ["Ga", 0.3333, 0.6667, 0.4991], ["Ga", 0.3333, 0.1667, 0.4991], ["Ga", 0.5, 0.5, 0.4991], ["Ga", 0.6667, 0.8333, 0.4991], ["Ga", 0.5, 0.0, 0.4991], ["Ga", 0.6667, 0.3333, 0.4991], ["Ga", 0.8333, 0.6667, 0.4991], ["Ga", 0.8333, 0.1667, 0.4991], ["N", 0.1667, 0.6667, 0.4851], ["N", 0.3333, 1.0, 0.4851], ["N", 0.1667, 0.1667, 0.4851], ["N", 0.3333, 0.5, 0.4851], ["N", 0.5, 0.8333, 0.4851], ["N", 0.5, 0.3333, 0.4851], ["N", 0.6667, 0.6667, 0.4851], ["N", 0.8333, 1.0, 0.4851], ["N", 0.6667, 0.1667, 0.4851], ["N", 0.8333, 0.5, 0.4851], ["N", 0.0, 0.8333, 0.4851], ["N", 1.0, 0.3333, 0.4851], ["Ga", 0.1667, 0.6667, 0.4424], ["Ga", 0.3333, 1.0, 0.4424], ["Ga", 0.1667, 0.1667, 0.4424], ["Ga", 0.3333, 0.5, 0.4424], ["Ga", 0.5, 0.8333, 0.4424], ["Ga", 0.5, 0.3333, 0.4424], ["Ga", 0.6667, 0.6667, 0.4424], ["Ga", 0.8333, 1.0, 0.4424], ["Ga", 0.6667, 0.1667, 0.4424], ["Ga", 0.8333, 0.5, 0.4424], ["Ga", 0.0, 0.8333, 0.4424], ["Ga", 1.0, 0.3333, 0.4424], ["N", 0.0, 0.5, 0.4284], ["N", 0.1667, 0.8333, 0.4284], ["N", 0.0, 0.0, 0.4284], ["N", 0.1667, 0.3333, 0.4284], ["N", 0.3333, 0.6667, 0.4284], ["N", 0.3333, 0.1667, 0.4284], ["N", 0.5, 0.5, 0.4284], ["N", 0.6667, 0.8333, 0.4284], ["N", 0.5, 0.0, 0.4284], ["N", 0.6667, 0.3333, 0.4284], ["N", 0.8333, 0.6667, 0.4284], ["N", 0.8333, 0.1667, 0.4284], ["Ga", 0.0, 0.5, 0.3857], ["Ga", 0.1667, 0.8333, 0.3857], ["Ga", 0.0, 0.0, 0.3857], ["Ga", 0.1667, 0.3333, 0.3857], ["Ga", 0.3333, 0.6667, 0.3857], ["Ga", 0.3333, 0.1667, 0.3857], ["Ga", 0.5, 0.5, 0.3857], ["Ga", 0.6667, 0.8333, 0.3857], ["Ga", 0.5, 0.0, 0.3857], ["Ga", 0.6667, 0.3333, 0.3857], ["Ga", 0.8333, 0.6667, 0.3857], ["Ga", 0.8333, 0.1667, 0.3857], ["N", 0.1667, 0.6667, 0.3717], ["N", 0.3333, 1.0, 0.3717], ["N", 0.1667, 0.1667, 0.3717], ["N", 0.3333, 0.5, 0.3717], ["N", 0.5, 0.8333, 0.3717], ["N", 0.5, 0.3333, 0.3717], ["N", 0.6667, 0.6667, 0.3717], ["N", 0.8333, 1.0, 0.3717], ["N", 0.6667, 0.1667, 0.3717], ["N", 0.8333, 0.5, 0.3717], ["N", 0.0, 0.8333, 0.3717], ["N", 1.0, 0.3333, 0.3717], ["H", 0.3333, 1.0, 0.3494], ["H", 0.1667, 0.1667, 0.3494], ["H", 0.3333, 0.5, 0.3494], ["H", 0.5, 0.8333, 0.3494], ["H", 0.6667, 0.6667, 0.3494], ["H", 0.6667, 0.1667, 0.3494], ["H", 0.8333, 0.5, 0.3494], ["H", 0.0, 0.8333, 0.3494], ["H", 1.0, 0.3333, 0.3494], ["Ga", 0.9954, 0.4967, 0.9989], ["Ga", 0.162, 0.83, 0.998], ["Ga", 0.9979, 0.9964, 0.0002], ["Ga", 0.1646, 0.3302, 0.001], ["Ga", 0.3331, 0.6642, 0.9995], ["Ga", 0.3261, 0.1611, 0.0001], ["Ga", 0.4974, 0.4986, 0.0034], ["Ga", 0.6626, 0.8286, 0.9969], ["Ga", 0.4958, 0.9984, 0.9974], ["Ga", 0.6642, 0.3335, 0.0009], ["Ga", 0.8355, 0.6675, 0.0017], ["Ga", 0.8306, 0.1633, 0.0082], ["N", 0.1636, 0.664, 0.0126], ["N", 0.329, 0.9956, 0.0135], ["N", 0.1624, 0.1635, 0.0146], ["N", 0.3302, 0.4979, 0.0151], ["N", 0.5, 0.8345, 0.013], ["N", 0.4941, 0.3273, 0.0145], ["N", 0.6668, 0.6666, 0.0145], ["N", 0.8306, 0.996, 0.014], ["N", 0.6631, 0.1651, 0.0134], ["N", 0.8311, 0.4975, 0.0148], ["N", 0.0001, 0.8318, 0.0146], ["N", 0.9974, 0.3316, 0.0148], ["Ga", 0.1666, 0.667, 0.0557], ["Ga", 0.3323, 0.9988, 0.056], ["Ga", 0.1665, 0.1663, 0.0568], ["Ga", 0.333, 0.5004, 0.0572], ["Ga", 0.5005, 0.8338, 0.0556], ["Ga", 0.4987, 0.332, 0.057], ["Ga", 0.6673, 0.6675, 0.0568], ["Ga", 0.8329, 0.997, 0.0572], ["Ga", 0.6638, 0.166, 0.0573], ["Ga", 0.8335, 0.4999, 0.0569], ["Ga", 0.001, 0.8332, 0.0568], ["Ga", 0.0017, 0.3354, 0.0576], ["N", 0.0, 0.5, 0.0707], ["N", 0.1667, 0.8333, 0.0707], ["N", 0.0, 0.0, 0.0707], ["N", 0.1667, 0.3333, 0.0707], ["N", 0.3333, 0.6667, 0.0707], ["N", 0.3333, 0.1667, 0.0707], ["N", 0.5, 0.5, 0.0707], ["N", 0.6667, 0.8333, 0.0707], ["N", 0.5, 0.0, 0.0707], ["N", 0.6667, 0.3333, 0.0707], ["N", 0.8333, 0.6667, 0.0707], ["N", 0.8333, 0.1667, 0.0707], ["Ga", 0.0, 0.5, 0.1134], ["Ga", 0.1667, 0.8333, 0.1134], ["Ga", 0.0, 0.0, 0.1134], ["Ga", 0.1667, 0.3333, 0.1134], ["Ga", 0.3333, 0.6667, 0.1134], ["Ga", 0.3333, 0.1667, 0.1134], ["Ga", 0.5, 0.5, 0.1134], ["Ga", 0.6667, 0.8333, 0.1134], ["Ga", 0.5, 0.0, 0.1134], ["Ga", 0.6667, 0.3333, 0.1134], ["Ga", 0.8333, 0.6667, 0.1134], ["Ga", 0.8333, 0.1667, 0.1134], ["N", 0.1667, 0.6667, 0.1274], ["N", 0.3333, 1.0, 0.1274], ["N", 0.1667, 0.1667, 0.1274], ["N", 0.3333, 0.5, 0.1274], ["N", 0.5, 0.8333, 0.1274], ["N", 0.5, 0.3333, 0.1274], ["N", 0.6667, 0.6667, 0.1274], ["N", 0.8333, 1.0, 0.1274], ["N", 0.6667, 0.1667, 0.1274], ["N", 0.8333, 0.5, 0.1274], ["N", 0.0, 0.8333, 0.1274], ["N", 1.0, 0.3333, 0.1274], ["Ga", 0.1667, 0.6667, 0.1701], ["Ga", 0.3333, 1.0, 0.1701], ["Ga", 0.1667, 0.1667, 0.1701], ["Ga", 0.3333, 0.5, 0.1701], ["Ga", 0.5, 0.8333, 0.1701], ["Ga", 0.5, 0.3333, 0.1701], ["Ga", 0.6667, 0.6667, 0.1701], ["Ga", 0.8333, 1.0, 0.1701], ["Ga", 0.6667, 0.1667, 0.1701], ["Ga", 0.8333, 0.5, 0.1701], ["Ga", 0.0, 0.8333, 0.1701], ["Ga", 1.0, 0.3333, 0.1701], ["N", 0.0, 0.5, 0.184], ["N", 0.1667, 0.8333, 0.184], ["N", 0.0, 0.0, 0.184], ["N", 0.1667, 0.3333, 0.184], ["N", 0.3333, 0.6667, 0.184], ["N", 0.3333, 0.1667, 0.184], ["N", 0.5, 0.5, 0.184], ["N", 0.6667, 0.8333, 0.184], ["N", 0.5, 0.0, 0.184], ["N", 0.6667, 0.3333, 0.184], ["N", 0.8333, 0.6667, 0.184], ["N", 0.8333, 0.1667, 0.184], ["Ga", 0.0, 0.5, 0.2268], ["Ga", 0.1667, 0.8333, 0.2268], ["Ga", 0.0, 0.0, 0.2268], ["Ga", 0.1667, 0.3333, 0.2268], ["Ga", 0.3333, 0.6667, 0.2268], ["Ga", 0.3333, 0.1667, 0.2268], ["Ga", 0.5, 0.5, 0.2268], ["Ga", 0.6667, 0.8333, 0.2268], ["Ga", 0.5, 0.0, 0.2268], ["Ga", 0.6667, 0.3333, 0.2268], ["Ga", 0.8333, 0.6667, 0.2268], ["Ga", 0.8333, 0.1667, 0.2268], ["N", 0.1667, 0.6667, 0.2407], ["N", 0.3333, 1.0, 0.2407], ["N", 0.1667, 0.1667, 0.2407], ["N", 0.3333, 0.5, 0.2407], ["N", 0.5, 0.8333, 0.2407], ["N", 0.5, 0.3333, 0.2407], ["N", 0.6667, 0.6667, 0.2407], ["N", 0.8333, 1.0, 0.2407], ["N", 0.6667, 0.1667, 0.2407], ["N", 0.8333, 0.5, 0.2407], ["N", 0.0, 0.8333, 0.2407], ["N", 1.0, 0.3333, 0.2407], ["H", 0.3333, 1.0, 0.263], ["H", 0.1667, 0.1667, 0.263], ["H", 0.3333, 0.5, 0.263], ["H", 0.5, 0.8333, 0.263], ["H", 0.6667, 0.6667, 0.263], ["H", 0.6667, 0.1667, 0.263], ["H", 0.8333, 0.5, 0.263], ["H", 0.0, 0.8333, 0.263], ["H", 1.0, 0.3333, 0.263], ["O", 0.8387, 0.6507, 0.961], ["Y", 0.7791, 0.2097, 0.8766], ["Y", 0.146, 0.9698, 0.6779], ["O", 0.6872, 0.8363, 0.9584], ["Y", 0.6863, 0.942, 0.7421], ["O", 0.8898, 0.6039, 0.8252], ["O", 0.648, 0.3489, 0.9606], ["O", 0.8994, 0.647, 0.7565], ["O", 0.7853, 0.8623, 0.7086], ["O", 0.4593, 0.879, 0.8919], ["O", 0.571, 0.1704, 0.8875], ["O", 0.3764, 0.504, 0.7023], ["O", 0.9921, 0.774, 0.7052], ["O", 0.6217, 0.4073, 0.7894], ["O", 0.327, 0.1459, 0.6543], ["Y", 0.9745, 0.3063, 0.8009], ["O", 0.5036, 0.786, 0.717], ["O", 0.7107, 0.5843, 0.7126], ["Y", 0.4865, 0.19, 0.9286], ["O", 0.1751, 0.6394, 0.9089], ["O", 0.5146, 0.4954, 0.6523], ["O", 0.4839, 0.0187, 0.9583], ["O", 0.8561, 0.3252, 0.7626], ["Y", 0.3364, 0.8213, 0.9329], ["Y", 0.3737, 0.8332, 0.6808], ["O", 0.2978, 0.9587, 0.7146], ["O", 0.2888, 0.1567, 0.7704], ["Y", 0.5228, 0.4784, 0.8765], ["Ti", 0.1576, 0.9997, 0.9378], ["Ti", 0.5314, 0.7881, 0.8735], ["O", 0.2082, 0.6669, 0.7077], ["O", 0.8217, 0.3899, 0.7084], ["Ti", 0.7285, 0.4189, 0.82], ["O", 0.7465, 0.2511, 0.8237], ["O", 0.7084, 0.7427, 0.821], ["Y", 0.9906, 0.318, 0.9322], ["O", 0.1625, 0.3701, 0.9012], ["Ti", 0.3241, 0.0357, 0.7969], ["O", 0.0682, 0.0355, 0.9073], ["Y", 0.8439, 0.0347, 0.6769], ["O", 0.0023, 0.9794, 0.9607], ["Ti", 0.6406, 0.0445, 0.812], ["O", 0.6506, 0.9888, 0.848], ["O", 0.3886, 0.3189, 0.9061], ["Y", 0.1345, 0.7567, 0.7408], ["Y", 0.3443, 0.3374, 0.8034], ["O", 0.9681, 0.4673, 0.96], ["Y", 0.5851, 0.6745, 0.6812], ["O", 0.4574, 0.0755, 0.765], ["Y", 0.27, 0.7238, 0.8107], ["O", 0.3431, 0.6596, 0.96], ["O", 0.669, 0.8635, 0.6532], ["Y", 0.9069, 0.7789, 0.7929], ["O", 0.7173, 0.8371, 0.8822], ["O", 0.934, 0.1232, 0.7369], ["O", 0.5082, 0.5043, 0.9626], ["O", 0.6894, 0.5155, 0.9103], ["Ti", 0.6699, 0.5184, 0.9477], ["O", 0.1753, 0.8642, 0.7901], ["O", 0.9137, 0.4051, 0.8974], ["O", 0.2153, 0.6563, 0.7679], ["Y", 0.36, 0.3289, 0.6792], ["Y", 0.9698, 0.5988, 0.922], ["O", 0.7087, 0.0954, 0.7111], ["Ti", 0.9159, 0.2863, 0.7228], ["O", 0.0173, 0.5246, 0.6515], ["O", 0.1925, 0.7855, 0.852], ["O", 0.0039, 0.0153, 0.6536], ["O", 0.2008, 0.337, 0.6525], ["Y", 0.1501, 0.4726, 0.6776], ["O", 0.099, 0.4037, 0.7266], ["Y", 0.7289, 0.4234, 0.7465], ["O", 0.3493, 0.6629, 0.6538], ["Y", 0.3341, 0.4801, 0.9349], ["O", 0.4412, 0.6186, 0.8947], ["O", 0.5247, 0.0247, 0.6547], ["O", 0.516, 0.2665, 0.7166], ["O", 0.9743, 0.1793, 0.8542], ["Y", 0.1771, 0.2131, 0.876], ["Ti", 0.0929, 0.1256, 0.7505], ["Y", 0.2086, 0.5402, 0.8699], ["O", 0.3257, 0.3916, 0.8481], ["O", 0.1511, 0.8321, 0.9565], ["Ti", 0.0115, 0.7479, 0.8528], ["O", 0.8057, 0.0596, 0.8001], ["Ti", 0.8419, 0.7496, 0.7269], ["O", 0.8279, 0.1213, 0.9165], ["Y", 0.6321, 0.205, 0.6834], ["O", 0.008, 0.9388, 0.7569], ["O", 0.1294, 0.2535, 0.783], ["Y", 0.8441, 0.9612, 0.8435], ["Y", 0.8682, 0.5611, 0.6745], ["O", 0.2107, 0.1514, 0.7172], ["O", 0.7219, 0.7607, 0.7635], ["O", 0.9574, 0.7347, 0.8887], ["Y", 0.3871, 0.0081, 0.8656], ["O", 0.4304, 0.5514, 0.7827], ["O", 0.701, 0.3658, 0.6522], ["Y", 0.3237, 0.5905, 0.7386], ["O", 0.9979, 0.8917, 0.8358], ["O", 0.1144, 0.5001, 0.8262], ["Ti", 0.5878, 0.7165, 0.7923], ["O", 0.6191, 0.3982, 0.8481], ["O", 0.5543, 0.8631, 0.7865], ["Ti", 0.3724, 0.1224, 0.7361], ["O", 0.1573, 0.3353, 0.9617], ["O", 0.9383, 0.26, 0.6822], ["O", 0.8148, 0.693, 0.6522], ["O", 0.3151, 0.1309, 0.8298], ["O", 0.4193, 0.7049, 0.8417], ["O", 0.1987, 0.8389, 0.6536], ["Y", 0.8338, 0.932, 0.9249], ["O", 0.2943, 0.9976, 0.9106], ["O", 0.2977, 0.143, 0.9595], ["O", 0.4373, 0.9792, 0.8187]]}, "structure_after_r2scan": {"lattice_angstrom": [[9.567, 5.524, 0.0], [-9.567, 5.524, 0.0], [0.0, 0.0, 45.813]], "sites_fractional": [["Ga", 0.0046, 0.5061, 0.6118], ["Ga", 0.1746, 0.8318, 0.6134], ["Ga", 0.0061, 0.0021, 0.6134], ["Ga", 0.1766, 0.332, 0.6129], ["Ga", 0.3382, 0.6652, 0.6135], ["Ga", 0.3355, 0.1619, 0.6135], ["Ga", 0.5044, 0.5002, 0.6126], ["Ga", 0.6664, 0.8355, 0.6138], ["Ga", 0.5039, 0.0025, 0.6144], ["Ga", 0.6729, 0.3421, 0.6127], ["Ga", 0.8334, 0.6743, 0.6128], ["Ga", 0.8383, 0.1715, 0.6047], ["N", 0.1736, 0.6676, 0.598], ["N", 0.339, 0.9998, 0.5985], ["N", 0.1707, 0.1652, 0.5983], ["N", 0.3379, 0.5004, 0.5982], ["N", 0.5022, 0.8365, 0.5991], ["N", 0.5016, 0.3311, 0.5988], ["N", 0.6665, 0.6711, 0.5981], ["N", 0.8372, 0.0019, 0.5991], ["N", 0.67, 0.1709, 0.5988], ["N", 0.838, 0.5071, 0.5981], ["N", 0.0072, 0.8366, 0.5992], ["N", 0.0081, 0.3372, 0.5989], ["Ga", 0.1685, 0.6678, 0.556], ["Ga", 0.3338, 1.0, 0.5563], ["Ga", 0.1676, 0.1664, 0.5561], ["Ga", 0.3345, 0.5008, 0.5561], ["Ga", 0.4998, 0.8335, 0.5566], ["Ga", 0.4994, 0.3328, 0.5563], ["Ga", 0.6663, 0.6669, 0.556], ["Ga", 0.8337, 0.9977, 0.5554], ["Ga", 0.6643, 0.1668, 0.5554], ["Ga", 0.8338, 0.5015, 0.556], ["Ga", 0.0014, 0.8334, 0.5566], ["Ga", 0.0036, 0.3363, 0.5553], ["N", 0.0, 0.5, 0.5418], ["N", 0.1667, 0.8333, 0.5418], ["N", 0.0, 0.0, 0.5418], ["N", 0.1667, 0.3333, 0.5418], ["N", 0.3333, 0.6667, 0.5418], ["N", 0.3333, 0.1667, 0.5418], ["N", 0.5, 0.5, 0.5418], ["N", 0.6667, 0.8333, 0.5418], ["N", 0.5, 0.0, 0.5418], ["N", 0.6667, 0.3333, 0.5418], ["N", 0.8333, 0.6667, 0.5418], ["N", 0.8333, 0.1667, 0.5418], ["Ga", 0.0, 0.5, 0.4991], ["Ga", 0.1667, 0.8333, 0.4991], ["Ga", 0.0, 0.0, 0.4991], ["Ga", 0.1667, 0.3333, 0.4991], ["Ga", 0.3333, 0.6667, 0.4991], ["Ga", 0.3333, 0.1667, 0.4991], ["Ga", 0.5, 0.5, 0.4991], ["Ga", 0.6667, 0.8333, 0.4991], ["Ga", 0.5, 0.0, 0.4991], ["Ga", 0.6667, 0.3333, 0.4991], ["Ga", 0.8333, 0.6667, 0.4991], ["Ga", 0.8333, 0.1667, 0.4991], ["N", 0.1667, 0.6667, 0.4851], ["N", 0.3333, 1.0, 0.4851], ["N", 0.1667, 0.1667, 0.4851], ["N", 0.3333, 0.5, 0.4851], ["N", 0.5, 0.8333, 0.4851], ["N", 0.5, 0.3333, 0.4851], ["N", 0.6667, 0.6667, 0.4851], ["N", 0.8333, 1.0, 0.4851], ["N", 0.6667, 0.1667, 0.4851], ["N", 0.8333, 0.5, 0.4851], ["N", 0.0, 0.8333, 0.4851], ["N", 1.0, 0.3333, 0.4851], ["Ga", 0.1667, 0.6667, 0.4424], ["Ga", 0.3333, 1.0, 0.4424], ["Ga", 0.1667, 0.1667, 0.4424], ["Ga", 0.3333, 0.5, 0.4424], ["Ga", 0.5, 0.8333, 0.4424], ["Ga", 0.5, 0.3333, 0.4424], ["Ga", 0.6667, 0.6667, 0.4424], ["Ga", 0.8333, 1.0, 0.4424], ["Ga", 0.6667, 0.1667, 0.4424], ["Ga", 0.8333, 0.5, 0.4424], ["Ga", 0.0, 0.8333, 0.4424], ["Ga", 1.0, 0.3333, 0.4424], ["N", 0.0, 0.5, 0.4284], ["N", 0.1667, 0.8333, 0.4284], ["N", 0.0, 0.0, 0.4284], ["N", 0.1667, 0.3333, 0.4284], ["N", 0.3333, 0.6667, 0.4284], ["N", 0.3333, 0.1667, 0.4284], ["N", 0.5, 0.5, 0.4284], ["N", 0.6667, 0.8333, 0.4284], ["N", 0.5, 0.0, 0.4284], ["N", 0.6667, 0.3333, 0.4284], ["N", 0.8333, 0.6667, 0.4284], ["N", 0.8333, 0.1667, 0.4284], ["Ga", 0.0, 0.5, 0.3857], ["Ga", 0.1667, 0.8333, 0.3857], ["Ga", 0.0, 0.0, 0.3857], ["Ga", 0.1667, 0.3333, 0.3857], ["Ga", 0.3333, 0.6667, 0.3857], ["Ga", 0.3333, 0.1667, 0.3857], ["Ga", 0.5, 0.5, 0.3857], ["Ga", 0.6667, 0.8333, 0.3857], ["Ga", 0.5, 0.0, 0.3857], ["Ga", 0.6667, 0.3333, 0.3857], ["Ga", 0.8333, 0.6667, 0.3857], ["Ga", 0.8333, 0.1667, 0.3857], ["N", 0.1667, 0.6667, 0.3717], ["N", 0.3333, 1.0, 0.3717], ["N", 0.1667, 0.1667, 0.3717], ["N", 0.3333, 0.5, 0.3717], ["N", 0.5, 0.8333, 0.3717], ["N", 0.5, 0.3333, 0.3717], ["N", 0.6667, 0.6667, 0.3717], ["N", 0.8333, 1.0, 0.3717], ["N", 0.6667, 0.1667, 0.3717], ["N", 0.8333, 0.5, 0.3717], ["N", 0.0, 0.8333, 0.3717], ["N", 1.0, 0.3333, 0.3717], ["H", 0.3333, 1.0, 0.3494], ["H", 0.1667, 0.1667, 0.3494], ["H", 0.3333, 0.5, 0.3494], ["H", 0.5, 0.8333, 0.3494], ["H", 0.6667, 0.6667, 0.3494], ["H", 0.6667, 0.1667, 0.3494], ["H", 0.8333, 0.5, 0.3494], ["H", 0.0, 0.8333, 0.3494], ["H", 1.0, 0.3333, 0.3494], ["Ga", 0.9934, 0.4964, 0.9985], ["Ga", 0.1603, 0.8307, 0.9979], ["Ga", 0.9966, 0.9967, 0.9999], ["Ga", 0.1629, 0.3306, 0.9999], ["Ga", 0.3318, 0.6645, 0.9989], ["Ga", 0.3246, 0.1614, 0.9996], ["Ga", 0.4954, 0.499, 0.0031], ["Ga", 0.6618, 0.8305, 0.9969], ["Ga", 0.494, 0.9983, 0.9969], ["Ga", 0.6629, 0.3334, 0.0006], ["Ga", 0.8334, 0.6674, 0.0013], ["Ga", 0.8298, 0.1643, 0.0079], ["N", 0.1621, 0.6644, 0.0123], ["N", 0.3277, 0.9963, 0.0133], ["N", 0.1614, 0.1643, 0.0142], ["N", 0.3284, 0.4979, 0.0147], ["N", 0.4984, 0.8347, 0.0128], ["N", 0.4929, 0.3278, 0.0142], ["N", 0.6653, 0.6672, 0.0142], ["N", 0.83, 0.9969, 0.014], ["N", 0.6616, 0.1651, 0.0132], ["N", 0.8293, 0.4977, 0.0146], ["N", 0.9982, 0.832, 0.0144], ["N", 0.9971, 0.3326, 0.0146], ["Ga", 0.1664, 0.6671, 0.0555], ["Ga", 0.3322, 0.999, 0.0558], ["Ga", 0.1664, 0.1665, 0.0565], ["Ga", 0.3325, 0.5003, 0.0569], ["Ga", 0.5, 0.8338, 0.0554], ["Ga", 0.4984, 0.332, 0.0568], ["Ga", 0.6671, 0.6676, 0.0566], ["Ga", 0.8329, 0.9972, 0.0571], ["Ga", 0.6634, 0.166, 0.0571], ["Ga", 0.8333, 0.5, 0.0567], ["Ga", 0.0007, 0.8331, 0.0567], ["Ga", 0.0018, 0.3354, 0.0574], ["N", 0.0, 0.5, 0.0707], ["N", 0.1667, 0.8333, 0.0707], ["N", 0.0, 0.0, 0.0707], ["N", 0.1667, 0.3333, 0.0707], ["N", 0.3333, 0.6667, 0.0707], ["N", 0.3333, 0.1667, 0.0707], ["N", 0.5, 0.5, 0.0707], ["N", 0.6667, 0.8333, 0.0707], ["N", 0.5, 0.0, 0.0707], ["N", 0.6667, 0.3333, 0.0707], ["N", 0.8333, 0.6667, 0.0707], ["N", 0.8333, 0.1667, 0.0707], ["Ga", 0.0, 0.5, 0.1134], ["Ga", 0.1667, 0.8333, 0.1134], ["Ga", 0.0, 0.0, 0.1134], ["Ga", 0.1667, 0.3333, 0.1134], ["Ga", 0.3333, 0.6667, 0.1134], ["Ga", 0.3333, 0.1667, 0.1134], ["Ga", 0.5, 0.5, 0.1134], ["Ga", 0.6667, 0.8333, 0.1134], ["Ga", 0.5, 0.0, 0.1134], ["Ga", 0.6667, 0.3333, 0.1134], ["Ga", 0.8333, 0.6667, 0.1134], ["Ga", 0.8333, 0.1667, 0.1134], ["N", 0.1667, 0.6667, 0.1274], ["N", 0.3333, 1.0, 0.1274], ["N", 0.1667, 0.1667, 0.1274], ["N", 0.3333, 0.5, 0.1274], ["N", 0.5, 0.8333, 0.1274], ["N", 0.5, 0.3333, 0.1274], ["N", 0.6667, 0.6667, 0.1274], ["N", 0.8333, 1.0, 0.1274], ["N", 0.6667, 0.1667, 0.1274], ["N", 0.8333, 0.5, 0.1274], ["N", 0.0, 0.8333, 0.1274], ["N", 1.0, 0.3333, 0.1274], ["Ga", 0.1667, 0.6667, 0.1701], ["Ga", 0.3333, 1.0, 0.1701], ["Ga", 0.1667, 0.1667, 0.1701], ["Ga", 0.3333, 0.5, 0.1701], ["Ga", 0.5, 0.8333, 0.1701], ["Ga", 0.5, 0.3333, 0.1701], ["Ga", 0.6667, 0.6667, 0.1701], ["Ga", 0.8333, 1.0, 0.1701], ["Ga", 0.6667, 0.1667, 0.1701], ["Ga", 0.8333, 0.5, 0.1701], ["Ga", 0.0, 0.8333, 0.1701], ["Ga", 1.0, 0.3333, 0.1701], ["N", 0.0, 0.5, 0.184], ["N", 0.1667, 0.8333, 0.184], ["N", 0.0, 0.0, 0.184], ["N", 0.1667, 0.3333, 0.184], ["N", 0.3333, 0.6667, 0.184], ["N", 0.3333, 0.1667, 0.184], ["N", 0.5, 0.5, 0.184], ["N", 0.6667, 0.8333, 0.184], ["N", 0.5, 0.0, 0.184], ["N", 0.6667, 0.3333, 0.184], ["N", 0.8333, 0.6667, 0.184], ["N", 0.8333, 0.1667, 0.184], ["Ga", 0.0, 0.5, 0.2268], ["Ga", 0.1667, 0.8333, 0.2268], ["Ga", 0.0, 0.0, 0.2268], ["Ga", 0.1667, 0.3333, 0.2268], ["Ga", 0.3333, 0.6667, 0.2268], ["Ga", 0.3333, 0.1667, 0.2268], ["Ga", 0.5, 0.5, 0.2268], ["Ga", 0.6667, 0.8333, 0.2268], ["Ga", 0.5, 0.0, 0.2268], ["Ga", 0.6667, 0.3333, 0.2268], ["Ga", 0.8333, 0.6667, 0.2268], ["Ga", 0.8333, 0.1667, 0.2268], ["N", 0.1667, 0.6667, 0.2407], ["N", 0.3333, 1.0, 0.2407], ["N", 0.1667, 0.1667, 0.2407], ["N", 0.3333, 0.5, 0.2407], ["N", 0.5, 0.8333, 0.2407], ["N", 0.5, 0.3333, 0.2407], ["N", 0.6667, 0.6667, 0.2407], ["N", 0.8333, 1.0, 0.2407], ["N", 0.6667, 0.1667, 0.2407], ["N", 0.8333, 0.5, 0.2407], ["N", 0.0, 0.8333, 0.2407], ["N", 1.0, 0.3333, 0.2407], ["H", 0.3333, 1.0, 0.263], ["H", 0.1667, 0.1667, 0.263], ["H", 0.3333, 0.5, 0.263], ["H", 0.5, 0.8333, 0.263], ["H", 0.6667, 0.6667, 0.263], ["H", 0.6667, 0.1667, 0.263], ["H", 0.8333, 0.5, 0.263], ["H", 0.0, 0.8333, 0.263], ["H", 1.0, 0.3333, 0.263], ["O", 0.8322, 0.6495, 0.9606], ["Y", 0.7652, 0.2063, 0.8761], ["Y", 0.1429, 0.9605, 0.6781], ["O", 0.6846, 0.8435, 0.9583], ["Y", 0.6809, 0.9292, 0.7429], ["O", 0.8871, 0.5926, 0.8243], ["O", 0.6415, 0.3442, 0.9602], ["O", 0.891, 0.6315, 0.7566], ["O", 0.7772, 0.8475, 0.7093], ["O", 0.4383, 0.8593, 0.89], ["O", 0.5568, 0.1535, 0.8874], ["O", 0.3709, 0.4937, 0.702], ["O", 0.9869, 0.7625, 0.7054], ["O", 0.6127, 0.3944, 0.7913], ["O", 0.32, 0.138, 0.6536], ["Y", 0.9789, 0.2927, 0.8036], ["O", 0.4988, 0.7757, 0.7172], ["O", 0.7046, 0.5712, 0.7122], ["Y", 0.4795, 0.1851, 0.9283], ["O", 0.1624, 0.6328, 0.9103], ["O", 0.5117, 0.4906, 0.6522], ["O", 0.48, 0.0155, 0.9577], ["O", 0.852, 0.3087, 0.7629], ["Y", 0.328, 0.8185, 0.9328], ["Y", 0.3719, 0.826, 0.6811], ["O", 0.2943, 0.9457, 0.7147], ["O", 0.2868, 0.1427, 0.7694], ["Y", 0.5223, 0.4729, 0.8754], ["Ti", 0.1528, 0.9996, 0.9375], ["Ti", 0.5309, 0.7842, 0.873], ["O", 0.2044, 0.6565, 0.7075], ["O", 0.8215, 0.3838, 0.7094], ["Ti", 0.7268, 0.4076, 0.8208], ["O", 0.7443, 0.2395, 0.8236], ["O", 0.7069, 0.7336, 0.8215], ["Y", 0.9887, 0.3218, 0.9303], ["O", 0.1598, 0.3752, 0.8989], ["Ti", 0.3263, 0.025, 0.7958], ["O", 0.0655, 0.037, 0.9066], ["Y", 0.8453, 0.0258, 0.6787], ["O", 0.9984, 0.9807, 0.9603], ["Ti", 0.638, 0.0349, 0.8123], ["O", 0.6525, 0.983, 0.8485], ["O", 0.3856, 0.3177, 0.9057], ["Y", 0.127, 0.7416, 0.7408], ["Y", 0.3461, 0.325, 0.8018], ["O", 0.9606, 0.4628, 0.9598], ["Y", 0.581, 0.6674, 0.6818], ["O", 0.4639, 0.0721, 0.7648], ["Y", 0.2724, 0.7142, 0.8092], ["O", 0.3399, 0.6589, 0.9594], ["O", 0.6702, 0.8579, 0.6537], ["Y", 0.899, 0.7659, 0.7926], ["O", 0.7167, 0.8342, 0.8826], ["O", 0.9352, 0.1098, 0.734], ["O", 0.5018, 0.5025, 0.9624], ["O", 0.6854, 0.5144, 0.9106], ["Ti", 0.6627, 0.5141, 0.9478], ["O", 0.1795, 0.8528, 0.7886], ["O", 0.8977, 0.4012, 0.8974], ["O", 0.2045, 0.6366, 0.7676], ["Y", 0.3598, 0.3209, 0.679], ["Y", 0.9568, 0.5947, 0.9223], ["O", 0.7039, 0.0841, 0.7125], ["Ti", 0.9122, 0.2763, 0.7239], ["O", 0.0147, 0.5178, 0.6513], ["O", 0.1868, 0.7658, 0.8514], ["O", 0.0025, 0.0085, 0.6538], ["O", 0.1984, 0.3307, 0.6524], ["Y", 0.1449, 0.4635, 0.6777], ["O", 0.0954, 0.3929, 0.726], ["Y", 0.7216, 0.4065, 0.7472], ["O", 0.3471, 0.6568, 0.6536], ["Y", 0.3318, 0.4799, 0.9338], ["O", 0.4404, 0.6126, 0.8937], ["O", 0.5226, 0.0187, 0.6546], ["O", 0.5151, 0.2539, 0.7159], ["O", 0.9808, 0.1757, 0.8489], ["Y", 0.1754, 0.2165, 0.8751], ["Ti", 0.0902, 0.1125, 0.7498], ["Y", 0.2123, 0.5567, 0.8702], ["O", 0.3362, 0.3792, 0.8464], ["O", 0.1471, 0.8324, 0.9565], ["Ti", 0.0068, 0.735, 0.852], ["O", 0.7968, 0.0418, 0.799], ["Ti", 0.8349, 0.7346, 0.7272], ["O", 0.83, 0.1227, 0.9137], ["Y", 0.6395, 0.1976, 0.6832], ["O", 0.0018, 0.9252, 0.7568], ["O", 0.1281, 0.2414, 0.7819], ["Y", 0.8437, 0.9523, 0.8437], ["Y", 0.8657, 0.5527, 0.6751], ["O", 0.2093, 0.1386, 0.7166], ["O", 0.7132, 0.7452, 0.7641], ["O", 0.9536, 0.7298, 0.8878], ["Y", 0.3722, 0.9962, 0.8649], ["O", 0.4262, 0.5399, 0.7821], ["O", 0.6993, 0.3592, 0.6522], ["Y", 0.3203, 0.5793, 0.7384], ["O", 0.9962, 0.8792, 0.8347], ["O", 0.1188, 0.4923, 0.8265], ["Ti", 0.5808, 0.7044, 0.7931], ["O", 0.6342, 0.3899, 0.8516], ["O", 0.5437, 0.8472, 0.7863], ["Ti", 0.3715, 0.1104, 0.7355], ["O", 0.1534, 0.3344, 0.9605], ["O", 0.9237, 0.2491, 0.6817], ["O", 0.8177, 0.6857, 0.6519], ["O", 0.3141, 0.1168, 0.8287], ["O", 0.4255, 0.6987, 0.8406], ["O", 0.1986, 0.8338, 0.6533], ["Y", 0.8309, 0.9334, 0.9247], ["O", 0.286, 0.9927, 0.9102], ["O", 0.2949, 0.1422, 0.959], ["O", 0.4366, 0.9675, 0.8188]]}, "definitions": "The barrier for holes is the channel's valence edge less the insulator's, and that for electrons is the insulator's conduction edge less the channel's. By our own rule, the glass's valence edge passes over one filled level for every 20 anions, which in oxides usually puts it 0.2 to 0.7 eV under the highest, and with nitrogen can put it further. Its conduction edge passes over up to as many empty levels that are spread over fewer than ten atoms.", "run_times": ["r²SCAN and HSE06 on the channel's crystal (4 atoms): 11 s on 16 vCPUs (Intel Xeon).", "melt, quench and vibrations of the glass with PET-MAD, 6 runs (98 atoms): 1,587 to 1,662 s each on 4 vCPUs (AMD EPYC).", "r²SCAN relaxation of the glass in the DFT code, 6 runs (98 atoms): 84 to 285 s each on 16 vCPUs (AMD EPYC).", "levels of the glass in the DFT code, once with HSE06 and twice with dielectric-dependent PBE0, 6 runs (98 atoms): 215 to 351 s each on 16 vCPUs (AMD EPYC).", "melt and quench of the insulator on the channel with PET-MAD, 10 runs (283 atoms): 830 to 1,742 s each on 16 vCPUs (AMD EPYC, Intel Xeon).", "r²SCAN relaxation of the stack in the DFT code, 10 runs (373 atoms): 442 to 1,007 s each on 16 vCPUs (AMD EPYC, Intel Xeon)."]}